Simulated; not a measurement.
{"material": "amorphous Hf₆₀La₄₀ oxynitride with 13% N", "family": "amorphous high-κ oxides", "design": {"base": "Hf", "second": "La", "second_percent": 40, "third": null, "third_percent": 0, "fourth": null, "fourth_percent": 0, "nitrogen": 13}, "nominal_atomic_percent": {"Hf": 22.3, "La": 14.87, "N": 8.17, "O": 54.66}, "method": "One cell of this glass, which learned potentials quenched from the melt and DFT then relaxed. One cell's values scatter about the glass's. Springs kept the hot anions from pairing. So fast a quench leaves more disorder than a real glass has, and the composition may really crystallise or unmix. VASP then calculated the cells in r²SCAN+rVV10 at one k-point, without spin. A cell counts as relaxed if no force is over 0.15 eV/Å. A learned potential proposes how the ions follow a strain or a field, and directions in which it slides are pinned. That can leave one cell's modulus a fifth too high. The moduli are Voigt's averages, an upper bound. Neighbours are counted within 1.32 times the cation's usual distance to its three nearest anions, and their means are over the cations. The mean bond length averages each kind of bond's median. The formation energy is from the elements' crystals and molecules, whose runs had their own cutoff and k-meshes, with no correction. The electrons' responses are plain r²SCAN's. The spectrum is of independent electrons on a finer mesh, with the empty bands raised by HSE06's shift. Tauc's line is fitted where α is 30,000 to 200,000 per cm, and no gap is given where it ends well below the cells' lowest transitions. The index is at 633 nm, from ε∞ in a finite field, with that spectrum's dispersion.", "check_against_measurements": {"summary": "Against measurements on dense films and bulk glasses of oxides and oxynitrides, this method's mean error, and its root-mean-square error in a change, were: density 1% low and 5% (45 cases); Young's modulus 18% low and 21% (29 cases); index 1% high and 3% (34 cases); dielectric constant κ 3% low and 37% (76 cases); Tauc gap 13% low and 23% (31 cases, and 1 with no value). Over amorphous materials of all sorts, they were 1% high and 2% for 50 bond lengths, and 1% high and 13% for 53 coordination numbers. No formation energy or thermal conductivity was compared.", "properties": {"density": {"bar": "met", "least_change_taken_as_resolved": "12%"}, "Young's modulus": {"bar": "missed, with an error in a change of 21% (23% among films), against a bar of 11% and 64% for predicting no change", "least_change_taken_as_resolved": "26%"}, "refractive index": {"bar": "missed, with an error in a change of 4.1% among films, against a bar of 3.5% and 19% for predicting no change", "least_change_taken_as_resolved": "7%"}, "dielectric constant κ": {"bar": "missed, with an error in a change of 37% (45% among films), against a bar of 15% and 90% for predicting no change", "least_change_taken_as_resolved": "57%"}, "Tauc gap": {"bar": "missed, with an error in a change of 23%, against a bar of 9% and 39% for predicting no change", "least_change_taken_as_resolved": "26%"}, "mean bond length": {"bar": "missed, with an error in a change of 2.7% among films, against a bar of 2% and 22% for predicting no change", "least_change_taken_as_resolved": "4%"}, "mean coordination number": {"bar": "missed, with an error in a change of 13% (15% among films), against a bar of 10% and 69% for predicting no change", "least_change_taken_as_resolved": "17%"}}}, "known_limit": "In the comparison with measurements, five of nine films with much La or Zr had a calculated κ of 1.6 to 1.8 times the measured one, though two of LaLuO₃ had a third too little. So a rise in κ that comes from adding either may not be real.", "atoms_in_the_cell": {"Hf": 22, "La": 14, "N": 8, "O": 53}, "density_g_per_cm3": 8.19, "youngs_modulus_gpa": 113.037, "mean_coordination": 6.361, "mean_bond_length_angstrom": 2.271, "formation_energy_ev_per_atom": -3.477, "static_dielectric_constant": 22.094, "refractive_index": 2.17, "tauc_gap_ev": 4.007, "bulk_modulus_gpa": 121.568, "shear_modulus_gpa": 42.02, "electronic_dielectric_constant": 4.531, "hse06_gap_between_levels_at_gamma_ev": 3.988, "failures": [], "structure_from_the_learned_potential": {"cubic_cell_side_angstrom": 11.163, "positions_angstrom": {"Hf": [[8.691, 8.937, 0.809], [10.729, 7.134, 9.381], [2.977, 0.305, 3.091], [5.365, 9.162, 11.059], [8.278, 2.208, 8.134], [3.379, 5.565, 6.953], [2.715, 0.201, 10.695], [6.132, 7.991, 7.376], [0.19, 3.222, 4.091], [6.088, 4.9, 8.846], [8.955, 1.374, 5.304], [9.554, 9.507, 6.614], [3.345, 2.738, 8.595], [6.678, 6.409, 0.798], [4.744, 9.095, 4.629], [6.257, 0.305, 2.781], [2.254, 5.464, 3.749], [9.28, 4.398, 10.318], [5.312, 5.972, 3.818], [1.676, 8.473, 4.774], [8.224, 8.982, 3.797], [3.138, 8.358, 1.805]], "La": [[2.87, 8.753, 8.288], [0.136, 3.838, 7.532], [7.896, 1.211, 0.059], [8.589, 5.611, 5.955], [4.572, 3.278, 1.247], [5.449, 2.784, 5.47], [5.659, 0.075, 7.919], [10.744, 0.042, 9.35], [0.823, 2.989, 0.55], [8.179, 3.686, 2.619], [10.72, 11.006, 2.451], [1.615, 0.63, 6.333], [10.764, 6.346, 1.853], [2.894, 5.889, 10.63]], "N": [[1.102, 4.234, 2.543], [3.294, 9.541, 11.134], [8.519, 5.496, 0.65], [9.848, 5.548, 8.519], [4.83, 7.524, 1.011], [4.776, 3.976, 7.654], [3.579, 7.572, 3.783], [7.477, 3.543, 9.427]], "O": [[2.388, 7.317, 6.336], [3.849, 4.966, 2.605], [1.396, 1.323, 3.769], [10.332, 8.847, 8.37], [9.899, 8.735, 2.525], [3.828, 1.486, 6.907], [6.182, 10.765, 0.734], [7.064, 6.234, 7.706], [6.533, 10.05, 4.314], [10.02, 2.449, 9.181], [3.116, 1.251, 1.303], [6.497, 2.108, 1.648], [2.972, 3.502, 10.607], [9.563, 0.346, 7.176], [9.867, 1.9, 3.454], [9.822, 4.631, 4.043], [8.166, 10.595, 2.32], [9.5, 10.602, 0.091], [1.892, 6.918, 1.283], [1.677, 9.716, 2.784], [6.274, 5.068, 2.251], [7.586, 9.287, 7.227], [6.717, 4.757, 4.753], [4.602, 1.406, 3.644], [7.233, 8.134, 10.841], [4.718, 9.336, 6.643], [1.484, 2.075, 8.266], [8.847, 3.261, 6.473], [2.99, 10.228, 4.958], [0.793, 0.601, 0.149], [2.249, 4.646, 8.261], [5.404, 5.246, 10.702], [1.54, 7.207, 9.291], [4.191, 1.177, 9.657], [4.008, 5.045, 5.088], [0.815, 6.931, 3.884], [0.471, 9.569, 5.96], [5.976, 7.456, 5.26], [7.576, 0.574, 9.127], [7.448, 7.764, 2.368], [9.317, 10.573, 4.752], [4.438, 6.718, 8.199], [9.549, 2.876, 0.669], [9.056, 7.938, 5.321], [1.834, 10.698, 8.865], [7.035, 1.434, 6.63], [1.45, 4.389, 5.338], [0.137, 5.068, 10.841], [10.166, 7.845, 11.161], [5.332, 9.083, 9.046], [11.018, 2.093, 5.82], [7.321, 1.679, 4.077], [4.503, 10.065, 2.732]]}}, "structure_relaxed_by_dft": {"cubic_cell_side_angstrom": 11.147, "positions_angstrom": {"Hf": [[8.649, 8.912, 0.819], [10.742, 7.084, 9.393], [2.968, 0.321, 3.096], [5.356, 9.152, 11.027], [8.271, 2.203, 8.116], [3.376, 5.547, 6.937], [2.699, 0.207, 10.661], [6.129, 7.988, 7.358], [0.206, 3.219, 4.074], [6.08, 4.912, 8.819], [8.947, 1.359, 5.293], [9.55, 9.482, 6.623], [3.344, 2.721, 8.574], [6.642, 6.386, 0.791], [4.74, 9.099, 4.617], [6.263, 0.309, 2.778], [2.256, 5.472, 3.73], [9.243, 4.398, 10.311], [5.319, 5.981, 3.822], [1.678, 8.471, 4.762], [8.204, 8.968, 3.814], [3.117, 8.369, 1.792]], "La": [[2.859, 8.727, 8.269], [0.146, 3.807, 7.52], [7.89, 1.222, 0.055], [8.604, 5.6, 5.971], [4.529, 3.23, 1.312], [5.452, 2.785, 5.452], [5.653, 0.064, 7.89], [10.707, 0.005, 9.35], [0.818, 2.99, 0.502], [8.154, 3.688, 2.646], [10.693, 10.991, 2.428], [1.6, 0.614, 6.34], [10.724, 6.329, 1.861], [2.941, 5.884, 10.648]], "N": [[1.122, 4.217, 2.516], [3.284, 9.538, 11.108], [8.505, 5.499, 0.671], [9.836, 5.53, 8.47], [4.794, 7.505, 0.977], [4.785, 3.962, 7.633], [3.567, 7.575, 3.784], [7.466, 3.542, 9.409]], "O": [[2.395, 7.295, 6.315], [3.856, 4.988, 2.589], [1.377, 1.345, 3.734], [10.346, 8.808, 8.364], [9.861, 8.711, 2.529], [3.813, 1.492, 6.883], [6.209, 10.726, 0.74], [7.074, 6.247, 7.701], [6.525, 10.059, 4.33], [9.996, 2.437, 9.189], [3.092, 1.237, 1.288], [6.487, 2.105, 1.633], [2.982, 3.478, 10.588], [9.567, 0.343, 7.173], [9.846, 1.904, 3.445], [9.825, 4.647, 4.013], [8.148, 10.58, 2.34], [9.476, 10.583, 0.118], [1.881, 6.912, 1.304], [1.673, 9.721, 2.783], [6.269, 5.07, 2.264], [7.573, 9.303, 7.227], [6.716, 4.764, 4.762], [4.583, 1.471, 3.593], [7.199, 8.106, 10.822], [4.694, 9.316, 6.631], [1.474, 2.041, 8.308], [8.855, 3.24, 6.447], [2.994, 10.246, 4.944], [0.775, 0.602, 0.16], [2.253, 4.602, 8.228], [5.399, 5.219, 10.682], [1.571, 7.164, 9.282], [4.198, 1.151, 9.627], [4.007, 5.037, 5.074], [0.805, 6.933, 3.893], [0.498, 9.563, 5.978], [5.991, 7.472, 5.241], [7.558, 0.582, 9.111], [7.401, 7.77, 2.372], [9.317, 10.547, 4.754], [4.45, 6.687, 8.194], [9.531, 2.903, 0.677], [9.044, 7.921, 5.341], [1.814, 10.661, 8.852], [7.039, 1.422, 6.608], [1.446, 4.381, 5.322], [0.102, 5.105, 10.809], [10.124, 7.838, 11.142], [5.321, 9.062, 9.019], [11.015, 2.084, 5.803], [7.307, 1.681, 4.068], [4.503, 10.073, 2.728]]}}, "run_times": ["melt and quench on the learned potential PET-MAD-S 1.6 (with VASP's single points, to correct its pressure), 6 runs (97 to 102 atoms): 7,153 to 8,413 s each on 4 vCPUs (AMD EPYC).", "r²SCAN+rVV10 relaxation in VASP, 6 runs (97 to 102 atoms): 671 to 6,062 s each on 16 vCPUs (AMD EPYC, Intel Xeon).", "r²SCAN response to a field in VASP, 4 runs (97 to 102 atoms): 1,719 to 3,729 s each on 16 vCPUs (AMD EPYC, Intel Xeon).", "r²SCAN+rVV10 force constants in VASP, 4 runs (97 to 102 atoms): 971 to 2,112 s each on 16 vCPUs (AMD EPYC).", "r²SCAN+rVV10 elastic constants in VASP, 6 runs (97 to 102 atoms): 1,459 to 4,939 s each on 16 vCPUs (AMD EPYC).", "HSE06 levels in VASP, 4 runs (97 to 102 atoms): 407 to 566 s each on 16 vCPUs (AMD EPYC, Intel Xeon).", "r²SCAN optical spectrum in VASP, 4 runs (97 to 102 atoms): 1,508 to 2,242 s each on 16 vCPUs (AMD EPYC)."]}